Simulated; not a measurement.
{"formula": "Nb3V2Mo3", "space_group": "Immm", "property": "Bader charges", "method": {"name": "r²SCAN, with Bader's analysis of the density", "program": "our DFT code", "known_error": "In our tests on over 100 crystals, our DFT code's and VASP's mean charges of an element differed by 0.01 e in the median, and by about 0.3 e at most, in perchlorates, where our DFT code's match a calculation with all the electrons."}, "notes": ["Sites are numbered by element in the order of the structure's list, and are given only where an element's atoms differ by 0.05 e or more.", "A Bader charge is not an oxidation state: in a salt it's usually smaller, and in an alloy it also counts how the atoms share the space.", "Our own script averages the atoms' charges, and gives any maximum of the density on a bond between two like atoms of a non-metal or metalloid to those atoms.", "Electrons between the atoms, as in an electride, count as an atom's unless the density has a maximum there."], "values": {"mean_charges_e": {"Nb": 0.45, "V": 0.39, "Mo": -0.7}, "charges_of_unlike_sites_e": {"Nb1": 0.56, "Nb2": 0.39, "Mo1": -0.6, "Mo2": -0.76}, "mean_basin_volumes_Å3": {"Nb": 15.5, "V": 12.6, "Mo": 18.5}}, "structure": {"cell": {"a": 3.178, "b": 4.534, "c": 17.639}, "sites": [["Nb", "2a", 0, 0, 0], ["Nb", "4j", 0.5, 0, 0.3714], ["V", "4i", 0, 0, 0.246], ["Mo", "2c", 0.5, 0.5, 0], ["Mo", "4j", 0.5, 0, 0.1325]], "relaxed_in": "r²SCAN", "starting_structure": "a calculated one from the Alexandria database"}, "ground_state": {"method": "r²SCAN", "program": "our DFT code", "energy_above_hull_meV_per_atom": 29, "magnetic_order": "none"}, "run_times": {"this_property": ["Our DFT code, r²SCAN single point with Bader charges (8 atoms, 768 k-points): 53 s on 4 vCPUs (AMD EPYC)."]}}